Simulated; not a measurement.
{"formula": "Li4Au5", "space_group": "I4/mmm", "property": "plasma frequency and Fermi velocity", "method": {"name": "r²SCAN", "program": "The DFT code and BoltzTraP2 26.3.1", "known_error": "In our tests on 28 metals, its plasma frequencies missed the measured ones by 13% in the median and were mostly too high, most of all in the magnets Fe and FeSn, at 1.7 and 2.6 times the measured."}, "notes": ["BoltzTraP2 interpolated the bands from 357 irreducible k-points. The sums over the Fermi surface are at 300 K, without spin–orbit coupling. The plasma frequency is Drude's, unscreened. All electrons are taken to have one mean free path λ, which isn't calculated. Correlations that make electrons heavier are left out."], "structure": {"cell": {"a": 8.365, "c": 4.043}, "sites": [["Li", "8h", 0.3325, 0.3325, 0], ["Au", "2a", 0, 0, 0], ["Au", "8i", 0.326, 0, 0]], "relaxed_in": "r²SCAN", "starting_structure": "a calculated one from the Alexandria database"}, "values": {"plasma_frequency_eV": 4.8, "rms_fermi_velocity_1e5_m_per_s": 8.72, "resistivity_times_mean_free_path_1e-16_ohm_m2": 19.3, "lowest_plasma_frequency_eV": 4.56, "highest_plasma_frequency_eV": 5.25, "resistivity_times_mean_free_path_along_best_axis_1e-16_ohm_m2": 15.8, "resistivity_times_mean_free_path_along_worst_axis_1e-16_ohm_m2": 21.8}, "ground_state": {"method": "r²SCAN", "program": "dft", "energy_above_hull_meV_per_atom": 17, "magnetic_order": "none"}, "notes_on_the_results": {"notes": ["The plasma frequency is 4.56 eV in the ab plane and 5.25 along c, with a root mean square of 4.80. On their own k-mesh, these sums have 0.18 states per eV and atom at the Fermi level.", "The resistivity times λ is 21.8 × 10⁻¹⁶ Ω m² in the ab plane and 15.8 along c, with a harmonic mean of 19.3."]}, "run_times": {"this_property": ["r²SCAN single point with band energies (9 atoms, 320 k-points, bands at 78 k-points): 19 s on 4 vCPUs (Intel Xeon).", "r²SCAN single point with band energies, 4 runs (9 atoms, 320 k-points): from 10 s (bands at 320 k-points) to 15 s (bands at 150 k-points) on 16 vCPUs (Intel Xeon), summing to 50 s.", "BoltzTraP2, band interpolation and Boltzmann transport, 3 runs (9 atoms, 4 bands): from 9 s (78 irreducible k-points) to 10 s (357 irreducible k-points) on 4 vCPUs (AMD EPYC), summing to 28 s.", "Together these used 16 vCPU-minutes."]}}